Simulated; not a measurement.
{"formula": "TiNb5Co6", "space_group": "Immm", "property": "relaxed structure and formation energy", "method": {"name": "r²SCAN", "program": "dft", "known_error": "On magnetic metals in our tests, it missed measured formation enthalpies by 0.08 eV per atom and volumes by 2% on average. Its competing phases and elements may have used any of our builds. Put on one zero, their energies agreed within 0.13 meV per atom in nine of ten, but about one magnetic run in fifty ended in another state."}, "notes": ["A learned potential took the relaxation's first steps, and DFT finished it. No distortion of lower symmetry was looked for, except any that an order of spins or orbitals brings, so the crystal may be unstable against one.", "The hull is built from a list of measured and predicted phases of these elements, in the same method. Most of those were relaxed by a learned potential and then loosely by DFT, which in a few left the potential's cell as it was.", "In our tests the cohesive energies of 22 transition metals missed by 0.4 eV per atom on average, and a compound carries its elements' errors in proportion.", "The states at the Fermi level are averaged over about 0.1 eV.", "A label such as Nb1 counts that element's sites, in the structure's order.", "The formation energy is relative to ω-Ti (lower in r²SCAN than its usual form), bcc Nb and ferromagnetic fcc Co (lower in r²SCAN than its usual form).", "Our list of phases has no other structure of this formula, so none was compared.", "r²SCAN puts the magnetic metals Cr, Fe and Co too low in energy beside many of their compounds, so one that has been made can seem unstable, most of all where that element is among its competing phases. In our tests, the formation energies of CoSb, Co₂P, Zr₂Co, HfCo₂, FeGe, FeSi and Cr₃Si lay about 0.1 to 0.2 eV per atom above measured ones, but those of Pt's alloys with Cr or Fe (CrPt₃, FePt, FePt₃ and Fe₃Pt) lay about as far below.", "r²SCAN can give a metal moments that are too large, or that the real one lacks, and can choose the wrong order."], "values": {"formation_energy_eV_per_atom": -0.171, "energy_above_hull_meV_per_atom": 4, "cohesive_energy_eV_per_atom": 5.6, "band_gap_eV": 0.0, "states_at_fermi_level_per_eV_per_atom": 0.47, "unenhanced_sommerfeld_coefficient_mJ_per_K2_per_mol_of_atoms": 1.12, "density_g_per_cm3": 8.31, "volume_Å3_per_atom": 14.43, "magnetic_order": "ferromagnetic", "kind_of_order_is_decided_in_this_method": true, "net_moment_μB_per_formula_unit": 10.6, "dimensions_of_bonding": 3, "is_polar": false, "nearest_neighbours_Å": {"Ti–Co": 2.62, "Nb–Co": 2.64}, "neighbours": {"Ti": "8 Co (4 at 2.62 and 4 at 2.63 Å) and 6 Nb (2 at 3.07 and 4 at 3.08 Å)", "Nb1": "8 Co (4 at 2.65 and 4 at 2.68 Å), 4 Nb at 3.06 Å and 2 Ti at 3.07 Å", "Nb2": "8 Co at 2.67 Å and 6 Nb (4 at 3.06 and 2 at 3.07 Å)", "Nb3": "8 Co (6 at 2.64 and 2 at 2.68 Å), 4 Nb (2 at 3.06 and 2 at 3.07 Å) and 2 Ti at 3.08 Å", "Co1": "2 Ti at 2.63 Å, 6 Nb (2 at 2.64, 2 at 2.67 and 2 at 2.68 Å) and 5 Co (1 at 2.98 and 4 at 3.05 Å)", "Co2": "1 Ti at 2.62 Å, 7 Nb at 2.64 to 2.68 Å and 6 Co at 3.02 to 3.11 Å"}, "lowest_mixture_of_other_formulas": [{"formula": "NbCo", "space_group": "Pm-3m", "share_of_atoms": 0.833, "formation_energy_eV_per_atom": -0.127, "structure_is_from": "the Materials Project"}, {"formula": "TiCo", "space_group": "Pm-3m", "share_of_atoms": 0.167, "formation_energy_eV_per_atom": -0.408, "structure_is_from": "the Materials Project"}], "energy_above_that_mixture_meV_per_atom": 4}, "structure": {"cell": {"a": 4.339, "b": 6.136, "c": 13.005}, "sites": [["Ti", "2a", 0, 0, 0], ["Nb", "2d", 0.5, 0, 0.5], ["Nb", "4i", 0, 0, 0.3341], ["Nb", "4j", 0.5, 0, 0.1678], ["Co", "4h", 0, 0.2574, 0.5], ["Co", "8l", 0, 0.2464, 0.1647]], "relaxed_in": "r²SCAN", "before_relaxation": {"source": "a calculated one from the Alexandria database", "space_group": "Immm", "cell": {"a": 4.212, "b": 6.647, "c": 12.052}, "sites": [["Ti", "2a", 0, 0, 0], ["Nb", "2d", 0.5, 0, 0.5], ["Nb", "4i", 0, 0, 0.3584], ["Nb", "4j", 0.5, 0, 0.1881], ["Co", "4h", 0, 0.2978, 0.5], ["Co", "8l", 0, 0.2154, 0.1662]]}}, "run_times": {"relaxation_and_ground_state": ["The learned potential PET-OMat, first guess at the structure, which DFT may not use (12 atoms): 10 s on 4 vCPUs (Intel Xeon).", "r²SCAN single point, 2 runs (12 atoms, spin-polarised): 43 s (72 k-points) and 85 s (192 k-points, light settings) on 4 vCPUs (Intel Xeon).", "r²SCAN relaxation, 4 runs (spin-polarised): from 11 s (12 atoms, 240 k-points, 4 steps) to 47 s (12 atoms, 240 k-points, 9 steps) on 16 vCPUs, summing to 96 s.", "r²SCAN single point, 9 runs (12 atoms, light settings): from 21 s (192 k-points) to 58 s (192 k-points, spin-polarised) on 4 vCPUs (Intel Xeon), summing to 6.2 min.", "r²SCAN single point, 18 runs (spin-polarised): from 11 s (12 atoms, 540 k-points) to 65 s (24 atoms, 128 k-points, light settings) on 16 vCPUs, summing to 8.5 min.", "r²SCAN single point with band energies (12 atoms, 540 k-points, bands at 220 k-points, spin-polarised): 73 s on 16 vCPUs (Intel Xeon).", "Together these used 3.6 vCPU-hours."]}}